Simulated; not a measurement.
{"formula": "Ga", "space_group": "Cmcm", "property": "electric field gradients and quadrupole couplings", "method": {"name": "r²SCAN", "program": "dft", "known_error": "In our tests on 74 crystals, 83 quadrupole couplings of various elements lay typically 10% from the measured ones, and within 25% four times in five, though small ones can be far off."}, "notes": ["The gradients are for atoms at rest. Vzz is the tensor's principal value of largest size. A coupling is the size of eQVzz/h, for the isotope's tabulated quadrupole moment Q (Stone, IAEA, INDC(NDS)-0833, 2021).", "The remaining notes are on the crystal's structure and ground state.", "A real form can lie above another if it is made at high pressure or temperature. DFT can also misrank two forms, as r²SCAN puts rutile above anatase, and hcp Co above bcc."], "caution": "The crystal's structure or ground state is in some doubt; see the notes after the results.", "structure": {"cell": {"a": 2.74, "b": 7.944, "c": 3.332}, "sites": [["Ga", "4c", 0, 0.1338, 0.25]], "relaxed_in": "r²SCAN", "starting_structure": "a measured one from the Crystallography Open Database"}, "values": {"sites": {"Ga": {"Vzz_1e21_V_per_m2": 3.21, "asymmetry": 0.33, "Vzz_axis": "along c", "isotope": "69Ga", "quadrupole_coupling_size_MHz": 13.3, "highest_NQR_line_MHz": 6.76}}}, "measured": ["Measured on Ga (Cmce): field gradient asymmetry 0.171 (for Ga, at 285 K, by nuclear quadrupole resonance).", "Measured on Ga (Cmce): quadrupole coupling 21.648 MHz (for Ga, for ⁶⁹Ga, at 285 K, by nuclear quadrupole resonance)."], "ground_state": {"method": "r²SCAN", "program": "dft", "energy_above_hull_meV_per_atom": 81, "magnetic_order": "none"}, "notes_on_the_results": {"notes": ["By Löwdin's projections, Ga's p orbital along the axis of Vzz holds 0.57 electrons, and the two across it 0.64 each on average. These counts move charge from anions to cations, so they compare only between sites with like neighbours, and to about 0.03 electron. In our tests an imbalance of under 0.2 electron followed the gradient poorly.", "The remaining notes are on the crystal's structure and ground state.", "The crystal's relaxation began in space group C2/c with 2 atoms in the primitive cell, and ended within 0.03 Å of the higher symmetry of space group Cmcm.", "Another structure of this formula, a measured one (COD 9008085) in space group Cmce, lies 80 meV per atom below the crystal."]}, "run_times": {"this_property": ["r²SCAN single point with electric field gradients (2 atoms, 27,600 k-points): 8 s on 16 vCPUs (AMD EPYC).", "r²SCAN single point with electric field gradients (2 atoms, 10,584 k-points): 14 s on 4 vCPUs (AMD EPYC).", "r²SCAN single point (2 atoms, 6,048 k-points): 13 s on 4 vCPUs (AMD EPYC).", "Together these used 3.9 vCPU-minutes."]}}